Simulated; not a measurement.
{"formula": "Sc3SbTe2", "space_group": "C2/c", "property": "Mössbauer parameters", "of": {"nucleus": "121Sb"}, "method": {"name": "r²SCAN+rVV10", "program": "dft", "known_error": "In our tests its isomer shifts missed 16 measured ones by 0.5 mm/s on average, and its quadrupole couplings missed 83 measured ones of various elements, three of them Sb's, by 10% in the median."}, "notes": ["The parameters are for atoms at rest. Velocities are for the γ ray of 37.13 keV. The coupling is eQVzz, for the ground level's tabulated quadrupole moment Q of −543 mb (Stone, IAEA, INDC(NDS)-0833, 2021).", "The isomer shift is against InSb, from the density at the nucleus by a straight line that is fitted to the measured shifts of 16 sites. In our tests that line put InSb itself at +0.47 mm/s, and not at zero. How well it ranks similar crystals hasn't been tested.", "Spin–orbit coupling is left out, which can move the gradients at and beside Sb and Te. In our tests it moved some heavy elements' by next to nothing, and Bi's in Bi₂Se₃ by over half."], "structure": {"cell": {"a": 7.183, "b": 12.443, "c": 7.178, "beta": 109.53}, "sites": [["Sc", "4c", 0.25, 0.25, 0], ["Sc", "8f", 0.2347, 0.0791, 0.4975], ["Sb", "4e", 0, 0.9131, 0.25], ["Te", "4e", 0, 0.2538, 0.25], ["Te", "4e", 0, 0.5823, 0.25]], "relaxed_in": "r²SCAN+rVV10", "starting_structure": "a calculated one from the Alexandria database"}, "values": {"sites": {"Sb": {"isomer_shift_mm_per_s": 1.68, "quadrupole_coupling_mm_per_s": 0.78, "Vzz_1e21_V_per_m2": -1.77, "asymmetry": 0.24, "Vzz_axis": "towards a neighbouring Sc"}}}, "ground_state": {"method": "r²SCAN+rVV10", "program": "dft", "energy_above_hull_meV_per_atom": 41, "magnetic_order": "none"}, "notes_on_the_results": {"notes": ["By Löwdin's projections, Sb's valence shell holds 1.58 s and 4.14 p electrons, of which the p orbital along the axis of Vzz holds 1.38 electrons, and the two across it 1.38 each on average. These counts move charge from anions to cations, so they compare only between sites with like neighbours, and to about 0.03 electron. In our tests an imbalance of under 0.2 electron followed the gradient poorly. In a few test crystals an s electron was worth about −19 mm/s of shift, and a p electron +1."]}, "run_times": {"this_property": ["r²SCAN+rVV10 single point with electric field gradients, 2 runs (12 atoms): 19 s (288 k-points) and 31 s (600 k-points) on 16 vCPUs (AMD EPYC).", "r²SCAN+rVV10 single point (12 atoms, 288 k-points): 66 s on 16 vCPUs (AMD EPYC).", "Together these used 31 vCPU-minutes."]}}